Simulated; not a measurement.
{"formula": "HgZnNi2F8", "space_group": "Cmmm", "property": "orbital make-up of the electronic states", "method": {"name": "r²SCAN+U (U = 2.4 eV on Ni), with Löwdin's projections of the states", "program": "our DFT code", "known_error": "In our tests on eleven compounds of Cr to Ni, VASP's U, which acts on other orbitals than our DFT code's, gave the d states 1 to 9 points more of the valence edge, in one made the lowest empty state another band's, and moved the d states' centre up by up to 0.4 eV and the anion's p down by up to 0.6 in the five where those were compared, while another choice of orbitals often changes a share by 10 to 60% of itself."}, "notes": ["Our DFT code projects the states on free atoms' orbitals, made orthogonal by Löwdin's method, and our own script averages over energy, so counts and shares are approximate.", "A shell's centre is the mean energy of the middle 80% of its filled states, over all its element's atoms, and its marks are the means around their 10% and 90% points. Its count includes its share of the bonds, so a formally empty shell has one too.", "What a shell has below the lowest energy that is counted, as in the 2s bands of N, O and F, is left out, so its count can be short.", "In our tests against measurement (in arXiv:1505.05245 and arXiv:2007.11150), r²SCAN put the d states of Zn and Cd 1.6 to 3.2 eV too high.", "Energies are from the valence-band top, and states are counted down to −12 eV, or −17 for Hg 5d and Zn 3d. A shell may have gaps between its marks, so its centre is a mean and needn't be a level. Weight in a distant band can pull a mark far out, and the centre too.", "The U lowers the filled states of the shell that it acts on and raises the empty ones, so these figures depend on its size.", "The shares of the highest filled and the lowest empty state are means over any states that are degenerate with them. Those within 0.3 eV can differ, since a flatter band nearby can outweigh that state.", "These states are calculated without spin–orbit coupling, which would split Hg 5d.", "The remaining notes are on the crystal's structure and ground state.", "In our tests on five chlorides and bromides, the gap in r²SCAN with a U was up to 1.5 eV too narrow. We have tested no fluoride, whose gap may be several eV too narrow.", "r²SCAN+U can choose the wrong magnetic order, or give one to a crystal that really has none."], "caution": "Some of these results are doubtful; see the notes after them.", "structure": {"cell": {"a": 6.785, "b": 6.874, "c": 6.454}, "sites": [["Hg", "2a", 0, 0, 0], ["Zn", "2d", 0, 0, 0.5], ["Ni", "4l", 0, 0.5, 0.261], ["F", "4i", 0, 0.3261, 0], ["F", "4j", 0, 0.3052, 0.5], ["F", "8o", 0.208, 0, 0.2783]], "relaxed_in": "r²SCAN+U (U = 2.4 eV on Ni)", "starting_structure": "a calculated one from the Alexandria database"}, "values": {"filled_shells": {"Hg 5d": {"electrons_per_atom": 9.9, "centre_eV": -3.87, "lower_mark_eV": -5.6, "upper_mark_eV": -1.1}, "Zn 3d": {"electrons_per_atom": 10.0, "centre_eV": -3.27, "lower_mark_eV": -5.0, "upper_mark_eV": -1.3}, "Ni 3d": {"electrons_per_atom": 8.1, "centre_eV": -1.82, "lower_mark_eV": -4.7, "upper_mark_eV": -0.4}, "F 2p": {"electrons_per_atom": 5.7, "centre_eV": -3.1, "lower_mark_eV": -5.3, "upper_mark_eV": -0.9}}, "shares_within_0.3_eV_of_the_valence_band_top_percent": {"F 2p": 51, "Ni 3d": 28, "Hg 5d": 17, "Zn 3d": 4, "the rest": 1}, "shares_within_0.3_eV_of_the_conduction_band_bottom_percent": {"F 2p": 11, "the rest": 89}, "shares_of_the_highest_filled_state_percent": {"F 2p": 50, "Ni 3d": 34, "Hg 5d": 10, "Zn 3d": 5, "the rest": 1}, "shares_of_the_lowest_empty_state_percent": {"F 2p": 8, "the rest": 92}}, "ground_state": {"method": "r²SCAN+U", "program": "our DFT code", "energy_above_hull_meV_per_atom": 44, "magnetic_order": "antiferromagnetic"}, "notes_on_the_results": {"notes": ["The rest of the states lies in shells that aren't named, such as most elements' outer s, or in no orbital, as between the atoms. At the conduction-band bottom it is so large that the named shells are a poor description. Most metals' empty p shells aren't projected on, so their neighbours' counts and shares take in part of that weight."]}, "run_times": {"this_property": ["Our DFT code, r²SCAN+U single point with density of states (24 atoms, 80 k-points, 588-point k-mesh for the density of states, spin-polarised): 2.5 min on 16 vCPUs (Intel Xeon)."]}}